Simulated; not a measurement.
{"formula": "Ag2VO2(AsO4)", "space_group": "P-1", "property": "Bader charges", "method": {"name": "r²SCAN, with Bader's analysis of the density", "program": "our DFT code", "known_error": "In our tests on over 100 crystals, our DFT code's and VASP's mean charges of an element differed by 0.01 e in the median, and by about 0.3 e at most, in perchlorates, where our DFT code's match a calculation with all the electrons."}, "notes": ["Sites are numbered by element in the order of the structure's list, and are given only where an element's atoms differ by 0.05 e or more.", "A Bader charge is not an oxidation state: in a salt it's usually smaller, and in an alloy it also counts how the atoms share the space.", "Our own script averages the atoms' charges, and gives any maximum of the density on a bond between two like atoms of a non-metal or metalloid to those atoms.", "The remaining notes are on the crystal's structure and ground state.", "r²SCAN puts Cu's and Ag's filled d levels too high, so such a compound's gap is typically 0.8 to 1.5 eV too narrow, and can close."], "caution": "The crystal's structure or ground state is in some doubt; see the notes after the results.", "structure": {"cell": {"a": 6.424, "b": 6.376, "c": 7.098, "alpha": 92.69, "beta": 115.85, "gamma": 89.47}, "sites": [["Ag", "2i", 0.1098, 0.3851, 0.2106], ["Ag", "2i", 0.3136, 0.5956, 0.6514], ["V", "2i", 0.1196, 0.08, 0.7296], ["As", "2i", 0.3461, 0.8504, 0.1906], ["O", "2i", 0.0022, 0.7952, 0.4999], ["O", "2i", 0.1653, 0.9966, 0.2579], ["O", "2i", 0.2103, 0.2685, 0.9083], ["O", "2i", 0.2259, 0.8114, 0.926], ["O", "2i", 0.3963, 0.6191, 0.3075], ["O", "2i", 0.4075, 0.0053, 0.7201]], "relaxed_in": "r²SCAN", "starting_structure": "a calculated one from the Materials Project"}, "values": {"mean_charges_e": {"Ag": 0.73, "V": 2.29, "As": 2.83, "O": -1.1}, "charges_of_unlike_sites_e": {"O1": -1.0, "O2": -1.19, "O3": -0.87, "O4": -1.19, "O5": -1.17, "O6": -1.18}, "mean_basin_volumes_Å3": {"Ag": 18.6, "V": 6.6, "As": 7.5, "O": 13.2}}, "ground_state": {"method": "r²SCAN", "program": "our DFT code", "energy_above_hull_meV_per_atom": 1, "magnetic_order": "none"}, "notes_on_the_results": {"notes": ["The remaining notes are on the crystal's structure and ground state.", "The crystal's relaxation moved far from the starting structure."]}, "run_times": {"this_property": ["Our DFT code, r²SCAN single point with Bader charges (20 atoms, 150 k-points): 22 s on 16 vCPUs (AMD EPYC)."]}}